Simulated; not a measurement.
{"formula": "Ba3MnAmS6", "space_group": "R-3c", "property": "magnetic ground state among collinear orders", "method": {"name": "r²SCAN+rVV10", "program": "dft", "known_error": "On compounds of Ce, Yb and the actinides in our tests, it told rightly whether a magnet has a net moment or is an antiferromagnet in 29 of 41, and gave moments to 30 of 43 that have no magnetic order."}, "notes": ["The moments are spins alone, and a site's is that within a sphere whose radius is about 0.4 of its atom's shortest bond.", "The values with spin–orbit coupling rest on a further run, with no atom moved and the spins started along c. All the others leave it out.", "The polarisation is averaged over about 0.1 eV.", "Nearly all the compounds of Am from which the hull is built are copies of like elements' compounds, so a missing competing phase is likelier than usual.", "A partly filled 5f shell has several states in r²SCAN, and a calculation can end in one that is up to 0.1 eV per atom above the lowest, with another gap and another ranking of the magnetic orders. In our tests against measurement, r²SCAN bound trivalent americium too weakly, by about 0.8 eV for each Am atom, and tetravalent by 0.4. So it can make americium divalent where it really isn't.", "The moments on americium are the spins alone, without the orbital moment. In trivalent americium, the usual kind, the orbital moment cancels the spin, so americium may really have no moment.", "Without a U, r²SCAN+rVV10 can turn an insulating sulfide or selenide with moments into a metal, as r²SCAN did GaV₄S₈ in our tests, though most such metals had no gap in HSE06 either.", "r²SCAN+rVV10 can give a metal moments that are too large, or that the real one lacks, and can choose the wrong order."], "caution": "Some of these results are doubtful; see the notes after them.", "structure": {"cell": {"a": 11.937, "c": 13.773}, "sites": [["Ba", "18e", 0.3768, 0, 0.25], ["Mn", "6b", 0, 0, 0], ["Am", "6a", 0, 0, 0.25], ["S", "36f", 0.0254, 0.1785, 0.3901]], "relaxed_in": "r²SCAN+rVV10", "starting_structure": "a guess, made by putting other elements into another crystal's structure, with its cell estimated from like compounds, by learned potentials and a fit to DFT's volumes"}, "values": {"magnetic_order": "ferromagnetic", "kind_of_order_is_decided_in_this_method": true, "net_moment_μB_per_formula_unit": 10.0, "magnetisation_T": 0.41, "site_moments_μB": {"Mn": 3.81, "Am": 5.86, "S": -0.06}, "spin_polarisation_at_fermi_level_percent": 100, "whole_band_gap_of_the_insulating_spin_eV": 2.34, "with_spin_orbit": {"sizes_of_spin_moments_μB": {"Mn": 3.84, "Am": 5.64}, "net_spin_moment_μB_per_formula_unit": 9.85}, "without_it_on_the_same_k_points": {"sizes_of_spin_moments_μB": {"Mn": 3.81, "Am": 5.86}, "net_spin_moment_μB_per_formula_unit": 10.0}, "list_of_orders": [{"order": "parallel spins", "energy_meV_per_magnetic_atom": 0}, {"order": "spins opposed in none of the Am–Mn pairs at 3.44 Å, 1/3 at 6.99 Å and 1/3 of the Mn–Mn pairs at 7.26 Å", "energy_meV_per_magnetic_atom": 5.5}, {"order": "spins opposed in none of the Am–Mn pairs at 3.44 Å, 2/3 at 6.99 Å and 2/3 of the Mn–Mn pairs at 7.26 Å", "energy_meV_per_magnetic_atom": 13.1}, {"order": "spins opposed in all of the Am–Mn pairs at 3.44 Å, 1/3 at 6.99 Å and 2/3 of the Mn–Mn pairs at 7.26 Å", "energy_meV_per_magnetic_atom": 103}, {"order": "Am opposed to Mn (spins opposed in all of the Am–Mn pairs at 3.44 Å, all at 6.99 Å and none of the Mn–Mn pairs at 7.26 Å)", "energy_meV_per_magnetic_atom": 127}]}, "ground_state": {"method": "r²SCAN+rVV10", "program": "dft", "energy_above_hull_meV_per_atom": 0}, "notes_on_the_results": {"notes": ["By their coarse meshes of k-points, the list's energies can be several meV off.", "This is the lowest state found from ten collinear starts. The list's distances and energies, per Mn or Am atom, are from rougher runs with fewer k-points, on the structure relaxed from parallel spins. With the full k-points, and relaxed only where that promised a gain, the best other state of short period (spins opposed in none of the Am–Mn pairs at 3.44 Å, 2/3 at 6.99 Å and 2/3 of Mn–Mn at 7.26 Å) lies 12.4 meV per Mn or Am atom higher. An order that turns over less often, as with two layers up and two down, or unevenly, as with one spin in four, lies closer to parallel spins, at +5.6 meV per Mn or Am atom with the full k-points, but isn't counted as the best other state. The list leaves out further states, from +38 up.", "The Mn ions lie on a symmetry axis and, by a rough count from the net moment, may have their d level partly filled, and no run started from a Jahn–Teller distortion that alternates from ion to ion. So r²SCAN+rVV10 could have missed a gap that needs such a distortion, or an order of the orbitals or charges.", "It is a half-metal, with its gap in the minority spin. r²SCAN puts the filled 5f levels of americium too high and the empty ones too low, which can close a gap, and then makes its magnetic order and spin polarisation unreliable.", "Spin–orbit coupling takes the ground state's density of states at the Fermi level from 0.32 to 0.63 per eV per atom. So large a change may come from a sharp peak, and is then unreliable."]}}